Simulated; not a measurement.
{"formula": "La2Mg6Ga3", "space_group": "P-62m", "property": "orbital make-up of the electronic states", "method": {"name": "r²SCAN, with Löwdin's projections of the states", "program": "our DFT code", "known_error": "In our tests on 61 crystals, our DFT code and VASP agreed within 0.05 eV on a centre and 1 point on a share nine times in ten, but another choice of orbitals often changes a share by 10 to 60% of itself, and typically moves a centre by 0.1 eV, or by 0.3 for an early metal's d and 0.7 for a metal's p."}, "notes": ["Our DFT code projects the states on free atoms' orbitals, made orthogonal by Löwdin's method, and our own script averages over energy, so counts and shares are approximate.", "A shell's centre is the mean energy of the middle 80% of its filled states, over all its element's atoms, and its marks are the means around their 10% and 90% points. Its count includes its share of the bonds, so a formally empty shell has one too.", "Energies are from the Fermi level, and states are counted down to −12 eV, or −17 for La 5d, Ga 4s and Ga 4p. A shell may have gaps between its marks, so its centre is a mean and needn't be a level. Weight in a distant band can pull a mark far out, and the centre too.", "Densities of states are of both spins, and are converged to about 5%, except beside narrow peaks and in dips. Those at the Fermi level are averaged over about 0.1 eV, so beside a steep edge they take in its tail.", "The rest of the states lies in shells that aren't named, such as most elements' outer s, or in no orbital, as between the atoms. Most metals' empty p shells aren't projected on, so their neighbours' counts and shares take in part of that weight.", "The d shell of La is wide enough to take in part of the neighbours' states, so its weight in the filled states and at the Fermi level can be too high.", "The f shell of La is empty in the free atom, so its count is mixed in from other states, and its weight in the filled states and at the Fermi level depends much on the projection."], "structure": {"cell": {"a": 8.278, "c": 4.511}, "sites": [["La", "2c", "1/3", "2/3", 0], ["Mg", "3f", 0.209, 0, 0], ["Mg", "3g", 0.7118, 0, 0.5], ["Ga", "3g", 0.385, 0, 0.5]], "relaxed_in": "r²SCAN", "starting_structure": "a calculated one from the Alexandria database"}, "values": {"filled_shells": {"La 5d": {"electrons_per_atom": 2.3, "centre_eV": -1.52, "lower_mark_eV": -5.1, "upper_mark_eV": -0.3}, "La 4f": {"electrons_per_atom": 0.1, "centre_eV": -0.93, "lower_mark_eV": -3.1, "upper_mark_eV": -0.1}, "Ga 4s": {"electrons_per_atom": 1.5, "centre_eV": -6.11, "lower_mark_eV": -7.1, "upper_mark_eV": -2.8}, "Ga 4p": {"electrons_per_atom": 3.2, "centre_eV": -1.59, "lower_mark_eV": -3.6, "upper_mark_eV": -0.4}}, "states_at_the_fermi_level_per_eV_per_atom": 0.53, "mean_states_per_eV_per_atom_in_ranges_from_the_fermi_level": {"−1.5 to 0 eV": 0.63, "−0.3 to 0 eV": 0.51, "0 to 0.3 eV": 0.55, "0 to 1.5 eV": 0.37}, "shares_at_the_fermi_level_percent": {"Ga 4p": 38, "La 5d": 32, "La 4f": 4, "Ga 4s": 1, "the rest": 25}, "states_at_the_fermi_level_per_eV_per_atom_of_its_element": {"La 5d": 0.94, "La 4f": 0.12, "Ga 4s": 0.017, "Ga 4p": 0.73}}, "ground_state": {"method": "r²SCAN", "program": "our DFT code", "energy_above_hull_meV_per_atom": 76, "magnetic_order": "none"}, "notes_on_the_results": {"notes": ["Within 1.5 eV of the Fermi level the density of states, per eV and atom and averaged over about 0.1 eV, is highest (0.84) at the upper end of that range. Within 1.5 eV of the Fermi level it is lowest (0.24) at +1.00 eV."]}, "run_times": {"this_property": ["Our DFT code, r²SCAN single point with density of states (11 atoms, 200 k-points, 1,215-point k-mesh for the density of states): 24 s on 16 vCPUs (AMD EPYC)."]}}